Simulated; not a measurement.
{"material": "Pm-3m VIr₃(111) on P4/mmm MnIr(101)", "family": "joints between two conductors", "design": {"substrate": "MnIr", "film": "VIr3", "fit": 1}, "method": "One abrupt interface between two stoichiometric slabs in vacuum, at 0 K, with the film strained to the substrate. Indices are on the axes of each space group's standard setting. Each crystal was relaxed beforehand in r²SCAN+rVV10 in VASP. The learned potential PET-MAD ranked its faces and endings, and with D3 chose the arrangement, and but for magnetic metals and some other magnets set the film's thinning and inner displacements and each slab's far face, which DFT holds as they are. r²SCAN+rVV10 in our DFT code (PAW, 480 eV, dipole correction) relaxed up to 6 Å on each side of the interface, and the same atoms of each slab alone, for up to three pairs of endings. The values are those of the pair with the highest work of separation less the cost of its two cuts, which is the potential's less what the bare slabs gain in DFT.", "check_against_measurements": {"summary": "The works were compared with published values for 30 pairs. The 6 pairs of solid elements, whose values rest on estimated surface energies, were 0.27 J/m² off (root mean square), but the 24 of a metal on a carbide, nitride or boride, mostly measured as liquid drops and then raised by 28% (the median by which the solid metals' calculated surface energies exceed their liquids' measured surface tensions), were 1.3 J/m² too high on average, and their differences hardly beat predicting none (1.15 against 1.26 J/m²). The work functions of 41 faces, nearly all of elements, were 0.31 eV off, and 0.11 eV too low on average. Works between other compounds, and the distance, are unchecked. About a fifth of the library was added after this comparison: most of its magnets, ordered alloys and semimetals, every crystal of over 24 atoms, and those with Pr, Nd or a noble gas.", "properties": {"work of separation": {"bar": "missed, with an error in a change of 1.18 J/m², against a bar of 0.45 and 1.44 for predicting no change", "least_change_taken_as_resolved": "1.45 J/m²"}, "contact potential": {"bar": "missed, with an error in a change of 0.41 eV, against a bar of 0.30 and 0.82 for predicting no change", "least_change_taken_as_resolved": "0.45 eV"}}}, "warnings": ["r²SCAN often makes a magnetic metal's moments too large, as it may MnIr's.", "Nothing tests how far the two crystals would react in time, or whether this interface could be grown. Other faces, endings or oxygen contents can give very different values."], "substrate": {"formula": "MnIr", "space_group": "P4/mmm", "lattice_lengths_A": [2.728, 2.728, 3.598], "face": "(101)", "cells_in_the_ending": 1, "outer_planes_before_relaxing": "Mn₂Ir₂, Mn₂Ir₂ at 2.2 Å", "on_the_relaxed_bare_face": "each element's outermost atom lies at a depth of 0.0 Å for Mn and 0.1 Å for Ir", "bare_work_function_eV": 4.99}, "film": {"formula": "VIr3", "space_group": "Pm-3m", "lattice_lengths_A": [3.8, 3.8, 3.8], "face": "(111)", "cells_in_the_ending": 1, "outer_planes_before_relaxing": "VIr₃, VIr₃ at 2.2 Å", "on_the_relaxed_bare_face": "each element's outermost atom lies at a depth of 0.0 Å for Ir and 0.1 Å for V", "note": "The lattice lengths are the unstrained crystal's, and the bare levels the strained film's.", "bare_work_function_eV": 5.51}, "fit": "1 cell of VIr₃(111) on 1 of MnIr(101), with [1-10] along [1-1-1], in 24.6 Å² and 48 atoms; the film is strained by +1.6% and −3.0% in the plane and +0.4% along its normal", "values": {"work_of_separation_J_per_m2": 5.57, "shortest_distance_across_A": 2.65, "contact_potential_eV": 0.52}, "standard_errors": {}, "definitions": {"work_of_separation_J_per_m2": "The energy to part the interface into two relaxed slabs, with the film still strained.", "shortest_distance_across_A": "The shortest distance between an atom of the substrate and one of the film.", "contact_potential_eV": "The film's work function less the substrate's, on the bare faces that join."}, "search": ["the learned potential PET-MAD, with D3's dispersion, relaxed 32 placings, and has a work of separation of 6.54 J/m² for this one", "MnIr ends, before relaxing and in one cell of its face, in Mn₂Ir₂, Mn₂Ir₂ at 2.2 Å", "VIr₃ ends, before relaxing and in one cell of its face, in VIr₃, VIr₃ at 2.2 Å", "MnIr's (101) is (111) on the fcc-like axes that are often used for it", "the potential has no spin, and was given V in place of Mn", "in the search, magnetic MnIr kept its bulk's structure throughout"], "other_endings": [], "bonding": "shortest distance across 2.65 Å (V–Ir, the film's atom first); contacts within 1.17 times their covalent radii and 0.7 Å of both atoms' shortest: V–Ir 8.1 per nm² at 2.65 Å, Ir–Mn 20.3 per nm² at 2.66–2.71 Å, Ir–Ir 16.2 per nm² at 2.66–2.72 Å, V–Mn 4.1 per nm² at 2.77 Å", "magnetism": ["bulk MnIr is antiferromagnetic, with 3.4 µB on Mn, which came lowest from 6 collinear starts in VASP's r²SCAN before it was relaxed, by 252 meV for each magnetic atom; longer and non-collinear orders weren't tried, and the real crystal's may differ", "in our DFT code's spheres, which differ from VASP's, its magnetic atoms nearest the interface have 3.4 µB on Mn, against 3.8 µB on Mn at the bare face; inside the slab they have 3.4 µB on Mn", "MnIr's cells are counted as magnetic ones, and its slab's moments needn't cancel", "with spins started as in the bulk, the joined cell has 0.3 µB, and its parts 0.0"], "moments_of_the_structures_atoms_bohr_magnetons": [3.81, 0.0, -3.8, 0.0, 3.44, 0.0, -3.43, 0.0, 3.35, 0.01, -3.35, 0.01, 3.38, 0.0, -3.37, 0.0, 3.41, -0.01, -3.36, -0.01, 3.41, -0.01, -3.37, -0.01, 0.03, 0.01, -0.0, -0.0, -0.02, 0.01, 0.0, 0.0, -0.04, 0.01, 0.01, 0.01, -0.04, 0.02, 0.02, 0.02, -0.08, 0.04, 0.01, 0.01, -0.01, 0.08, 0.01, 0.01], "structure": {"cell_A": [[5.276, 0.0, 0.0], [2.454, 4.67, 0.0], [0.0, 0.0, 38.4]], "symbols": "Mn Ir Mn Ir Mn Ir Mn Ir Mn Ir Mn Ir Mn Ir Mn Ir Mn Ir Mn Ir Mn Ir Mn Ir V Ir Ir Ir V Ir Ir Ir V Ir Ir Ir V Ir Ir Ir V Ir Ir Ir V Ir Ir Ir", "substrate_atoms": 24, "positions_from_the_learned_potential_A": [[4.54, 2.74, 7.21], [3.31, 0.41, 7.21], [0.68, 0.41, 7.21], [1.9, 2.74, 7.21], [2.09, 1.26, 9.39], [3.31, 3.6, 9.39], [5.95, 3.6, 9.39], [4.72, 1.26, 9.39], [7.36, 4.45, 11.56], [6.14, 2.11, 11.56], [3.5, 2.11, 11.56], [4.72, 4.45, 11.56], [4.91, 2.97, 13.73], [3.68, 0.63, 13.73], [1.04, 0.63, 13.73], [2.27, 2.97, 13.73], [2.45, 1.48, 15.91], [3.68, 3.82, 15.91], [6.32, 3.82, 15.91], [5.09, 1.48, 15.91], [0.0, 0.0, 18.08], [1.23, 2.34, 18.08], [3.86, 2.34, 18.08], [2.64, 0.0, 18.08], [1.29, 0.78, 31.13], [5.15, 3.11, 31.19], [2.55, 3.1, 31.19], [3.92, 0.83, 31.19], [3.85, 2.33, 29.14], [7.71, 4.66, 29.05], [5.08, 4.66, 29.04], [6.48, 2.34, 29.04], [6.41, 3.87, 26.79], [2.54, 1.54, 26.84], [5.18, 1.54, 26.85], [3.77, 3.88, 26.85], [1.24, 0.76, 24.7], [5.1, 3.09, 24.65], [2.47, 3.09, 24.64], [3.88, 0.76, 24.64], [3.79, 2.3, 22.4], [7.66, 4.63, 22.44], [5.02, 4.63, 22.46], [6.43, 2.29, 22.46], [6.35, 3.84, 20.33], [2.5, 1.52, 20.26], [5.13, 1.5, 20.23], [3.71, 3.85, 20.23]], "relaxed_positions_A": [[4.54, 2.74, 7.21], [3.31, 0.41, 7.21], [0.68, 0.41, 7.21], [1.9, 2.74, 7.21], [2.09, 1.26, 9.39], [3.31, 3.6, 9.39], [5.95, 3.6, 9.39], [4.72, 1.26, 9.39], [7.36, 4.45, 11.56], [6.14, 2.11, 11.56], [3.5, 2.11, 11.56], [4.72, 4.45, 11.56], [4.93, 2.98, 13.73], [3.7, 0.64, 13.72], [1.06, 0.64, 13.73], [2.29, 2.97, 13.72], [2.47, 1.49, 15.9], [3.7, 3.82, 15.9], [6.34, 3.83, 15.91], [5.1, 1.5, 15.9], [0.01, 0.01, 18.04], [1.23, 2.34, 18.09], [3.86, 2.33, 18.09], [2.64, -0.0, 18.09], [1.29, 0.78, 31.14], [5.15, 3.11, 31.2], [2.56, 3.1, 31.2], [3.93, 0.83, 31.2], [3.85, 2.33, 29.15], [7.71, 4.66, 29.06], [5.08, 4.66, 29.05], [6.49, 2.33, 29.05], [6.41, 3.87, 26.8], [2.54, 1.54, 26.85], [5.18, 1.54, 26.86], [3.77, 3.88, 26.86], [1.24, 0.75, 24.7], [5.1, 3.08, 24.66], [2.46, 3.09, 24.65], [3.87, 0.75, 24.65], [3.79, 2.29, 22.37], [7.65, 4.62, 22.44], [5.02, 4.63, 22.47], [6.43, 2.29, 22.47], [6.34, 3.83, 20.28], [2.49, 1.51, 20.28], [5.12, 1.5, 20.28], [3.71, 3.84, 20.28]], "largest_force_eV_per_A": 0.069}, "run_times": ["structure search with the learned potential PET-MAD and D3 (48 atoms): 89 s on 16 vCPUs (Intel Xeon).", "r²SCAN+rVV10 relaxation of a slab in our DFT code, 3 runs (24 to 48 atoms): 35 to 452 s each on 16 vCPUs (AMD EPYC).", "r²SCAN+rVV10 single point of a slab in our DFT code (48 atoms): 181 s on 60 vCPUs (AMD EPYC).", "r²SCAN+rVV10 single point of a slab in our DFT code, 2 runs (24 atoms): 62 to 118 s each on 16 vCPUs (AMD EPYC, Intel Xeon)."]}